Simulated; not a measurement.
{"formula": "Y2NiAu3Ga4", "space_group": "P-4m2", "property": "orbital make-up of the electronic states", "method": {"name": "r²SCAN, with Löwdin's projections of the states", "program": "our DFT code", "known_error": "In our tests on 61 crystals, our DFT code and VASP agreed within 0.05 eV on a centre and 1 point on a share nine times in ten, but another choice of orbitals often changes a share by 10 to 60% of itself, and typically moves a centre by 0.1 eV, or by 0.3 for an early metal's d and 0.7 for a metal's p."}, "notes": ["Our DFT code projects the states on free atoms' orbitals, made orthogonal by Löwdin's method, and our own script averages over energy, so counts and shares are approximate.", "A shell's centre is the mean energy of the middle 80% of its filled states, over all its element's atoms, and its marks are the means around their 10% and 90% points. Its count includes its share of the bonds, so a formally empty shell has one too.", "Energies are from the Fermi level, and states are counted down to −12 eV, or −17 for Y 4d, Ga 4s and Ga 4p. A shell may have gaps between its marks, so its centre is a mean and needn't be a level. Weight in a distant band can pull a mark far out, and the centre too.", "Densities of states are of both spins, and are converged to about 5%, except beside narrow peaks and in dips. Those at the Fermi level are averaged over about 0.1 eV, so beside a steep edge they take in its tail.", "The rest of the states lies in shells that aren't named, such as most elements' outer s, or in no orbital, as between the atoms. Most metals' empty p shells aren't projected on, so their neighbours' counts and shares take in part of that weight.", "The d shell of Y is wide enough to take in part of the neighbours' states, so its weight in the filled states and at the Fermi level can be too high.", "These states are calculated without spin–orbit coupling, which would split Au 5d."], "structure": {"cell": {"a": 4.17, "c": 10.766}, "sites": [["Y", "2g", 0, 0.5, 0.2382], ["Ni", "1a", 0, 0, 0], ["Au", "1b", 0.5, 0.5, 0], ["Au", "2g", 0, 0.5, 0.6436], ["Ga", "1c", 0.5, 0.5, 0.5], ["Ga", "1d", 0, 0, 0.5], ["Ga", "2g", 0, 0.5, 0.8749]], "relaxed_in": "r²SCAN", "starting_structure": "a calculated one from the Alexandria database"}, "values": {"filled_shells": {"Y 4d": {"electrons_per_atom": 2.0, "centre_eV": -2.5, "lower_mark_eV": -7.1, "upper_mark_eV": -0.3}, "Ni 3d": {"electrons_per_atom": 8.9, "centre_eV": -1.62, "lower_mark_eV": -2.5, "upper_mark_eV": -0.6}, "Au 5d": {"electrons_per_atom": 9.5, "centre_eV": -5.55, "lower_mark_eV": -6.6, "upper_mark_eV": -4.1}, "Ga 4s": {"electrons_per_atom": 1.2, "centre_eV": -6.91, "lower_mark_eV": -9.6, "upper_mark_eV": -2.1}, "Ga 4p": {"electrons_per_atom": 2.5, "centre_eV": -3.33, "lower_mark_eV": -7.3, "upper_mark_eV": -0.5}}, "states_at_the_fermi_level_per_eV_per_atom": 0.5, "mean_states_per_eV_per_atom_in_ranges_from_the_fermi_level": {"−1.5 to 0 eV": 0.64, "−0.3 to 0 eV": 0.53, "0 to 0.3 eV": 0.49, "0 to 1.5 eV": 0.37}, "shares_at_the_fermi_level_percent": {"Y 4d": 33, "Ga 4p": 32, "Ni 3d": 18, "Au 5d": 7, "Ga 4s": 3, "the rest": 8}, "states_at_the_fermi_level_per_eV_per_atom_of_its_element": {"Y 4d": 0.81, "Ni 3d": 0.88, "Au 5d": 0.11, "Ga 4s": 0.04, "Ga 4p": 0.4}}, "ground_state": {"method": "r²SCAN", "program": "our DFT code", "energy_above_hull_meV_per_atom": 64, "magnetic_order": "none"}, "notes_on_the_results": {"notes": ["Within 1.5 eV of the Fermi level the density of states, per eV and atom and averaged over about 0.1 eV, is highest (1.01) at −1.45 eV. It stays above half of that from −2.33 to −0.12 eV, which reaches beyond those 1.5 eV. Within 1.5 eV of the Fermi level it is lowest (0.26) at +1.40 eV."]}, "run_times": {"this_property": ["Our DFT code, r²SCAN single point with density of states (10 atoms, 324 k-points, 1,536-point k-mesh for the density of states): 35 s on 16 vCPUs (AMD EPYC)."]}}